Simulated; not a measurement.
{"formula": "TaMnCoGa", "space_group": "F-43m", "property": "lattice thermal conductivity", "of": {"temperature_K": 300}, "method": {"name": "the phonons' Boltzmann equation with three-phonon, four-phonon and isotope scattering, and wave-like tunnelling between branches, on forces from r²SCAN", "program": "The DFT code, phono3py 4.13 and FourPhonon 1.3, with our own scripts for the force constants", "known_error": "In our test of r²SCAN near 300 K on 44 crystals that are bonded in three dimensions, it lay typically 13% above single crystals' measured values and 50% above polycrystals', and one in ten was off by a factor of 2."}, "notes": ["The conductivity is a mean over directions, for the perfect lattice as it is at 0 K, whether or not that survives to this temperature.", "The force constants were fitted to the forces in 84 randomly displaced supercells, without the long-range forces of Born charges, for which the crystal's gap in r²SCAN is too narrow.", "The strongest bonds set the cubic forces' share, which says little of a loosely held atom.", "The carriers' medians are weighted by the heat that each mode carries, and that of the free path needn't be the product of the other two. These medians follow whichever modes still carry the heat, so more scattering can raise them.", "Branches are counted from the lowest at each wavevector.", "The phonons' mesh has 3,375 wavevectors, and a listed mode's share of the heat is that of all its equivalent wavevectors together. The modes nearest Γ also stand for the longer waves that the mesh misses, so their shares, and those of the lowest frequencies, depend on the mesh.", "The grains' walls are taken to scatter every phonon.", "The crystal is taken as perfectly ordered, and any mixing of its elements on one kind of site, as in a solid solution, would usually lower the conductivity, and greatly if their masses differ widely.", "Wavevectors q are in the reciprocal axes of the conventional cell.", "The values leave out spin–orbit coupling.", "The remaining notes are on the crystal's structure and ground state.", "r²SCAN puts the magnetic metals Cr, Fe and Co too low in energy beside many of their compounds, so one that has been made can seem unstable, most of all where that element is among its competing phases.", "In an intermetallic compound, boride, carbide or silicide of a transition metal, the gap in r²SCAN can be too wide as well as too narrow."], "structure": {"cell": {"a": 5.894}, "sites": [["Ta", "4a", 0, 0, 0], ["Mn", "4c", 0.25, 0.25, 0.25], ["Co", "4d", 0.75, 0.75, 0.75], ["Ga", "4b", 0.5, 0.5, 0.5]], "relaxed_in": "r²SCAN", "starting_structure": "a calculated one from the Open Quantum Materials Database"}, "values": {"conductivity_W_per_m_K": 20, "isotopically_pure_conductivity_W_per_m_K": 21, "conductivity_in_100_nm_grains_W_per_m_K": 12, "frequency_below_which_heat_is_carried_in_100_nm_grains_cm-1": {"50%": 111, "90%": 222}, "percent_of_heat_by_the_lowest_three_branches_in_100_nm_grains": 73, "lattice_thermal_diffusivity_mm2_per_s": 6.8, "isochoric_heat_capacity_MJ_per_m3_K": 2.96, "heat_carriers": {"median_free_path_nm": 55, "median_speed_km_per_s": 2.9, "median_lifetime_ps": 15, "percent_of_heat_capacity_that_carries_half_the_heat": 2.3}, "frequency_below_which_heat_is_carried_cm-1": {"50%": 93, "90%": 200}, "percent_of_heat_by_frequency_cm-1": {"0 to 25": 4, "25 to 50": 15, "50 to 75": 19, "75 to 100": 17, "100 to 125": 19, "125 to 150": 6, "150 to 175": 2, "175 to 200": 8, "200 to 225": 4, "225 to 250": 4, "over 250": 2}, "percent_of_heat_by_branch": {"1": 27, "2": 24, "3": 30, "4": 2, "5": 5, "6": 6, "7 to 12": 7}, "modes_that_carry_the_most_heat": [{"branch": 3, "at": "q = (1/15, 1/15, 1/15)", "equivalent_wavevectors": 8, "frequency_cm-1": 39, "speed_km_per_s": 5.8, "lifetime_ps": 80, "percent_of_heat": 4.7}, {"branch": 3, "at": "q = (1/5, 1/15, 1/15)", "equivalent_wavevectors": 24, "frequency_cm-1": 71, "speed_km_per_s": 5.4, "lifetime_ps": 34, "percent_of_heat": 3.7}, {"branch": 3, "at": "q = (2/15, 2/15, 0)", "equivalent_wavevectors": 12, "frequency_cm-1": 62, "speed_km_per_s": 5.6, "lifetime_ps": 46, "percent_of_heat": 2.9}, {"branch": 3, "at": "q = (2/15, 0, 0)", "equivalent_wavevectors": 6, "frequency_cm-1": 43, "speed_km_per_s": 5.6, "lifetime_ps": 70, "percent_of_heat": 2.7}, {"branch": 1, "at": "q = (1/15, 1/15, 1/15)", "equivalent_wavevectors": 8, "frequency_cm-1": 21, "speed_km_per_s": 3.2, "lifetime_ps": 120, "percent_of_heat": 2.1}, {"branch": 2, "at": "q = (1/15, 1/15, 1/15)", "equivalent_wavevectors": 8, "frequency_cm-1": 21, "speed_km_per_s": 3.2, "lifetime_ps": 120, "percent_of_heat": 2.1}, {"branch": 3, "at": "q = (1/3, 1/5, 1/15)", "equivalent_wavevectors": 48, "frequency_cm-1": 121, "speed_km_per_s": 4.4, "lifetime_ps": 15, "percent_of_heat": 1.9}, {"branch": 1, "at": "q = (1/5, 1/15, 1/15)", "equivalent_wavevectors": 24, "frequency_cm-1": 41, "speed_km_per_s": 3.2, "lifetime_ps": 42, "percent_of_heat": 1.6}], "heat_capacity_weighted_anharmonic_linewidth_percent_of_frequency": 0.36, "cubic_forces_at_classical_thermal_displacements_percent_of_harmonic": 10, "four_phonon_percent_of_heat_carrying_phonons_scattering": 4, "tunnelling_percent_of_conductivity": 0}, "ground_state": {"method": "r²SCAN", "program": "dft", "energy_above_hull_meV_per_atom": 139, "magnetic_order": "none"}, "notes_on_the_results": {"notes": ["The conductivity would be 5% higher without four-phonon scattering, and 4% lower in the relaxation-time approximation.", "Our own correction for the longest sound waves, which phono3py's mesh samples poorly, gives 7% of the conductivity.", "By the fitted force constants, the lowest optical mode at Γ is 192 cm⁻¹, with 45% of its kinetic energy on Ta and 44% on Ga; and the lowest mode of the waves that double the cell, at L, is 120 cm⁻¹, moving the atoms mostly across the wavevector, with 85% of its kinetic energy on Ta. A mode can be low because its atoms are heavy, so these shares needn't show which atom is held most loosely.", "A separate calculation of its harmonic spectrum, by frozen waves, found no imaginary mode at its own wavevectors."]}, "run_times": {"this_property": ["Drawing of randomly displaced supercells: 1 s on 4 vCPUs (AMD EPYC).", "r²SCAN single point, 88 runs: from 12 s (16 atoms, 96 k-points) to 59 s (32 atoms, 120 k-points) on 16 vCPUs, summing to 31 min.", "phono3py and FourPhonon, phonon Boltzmann transport with three-phonon scattering and randomly sampled four-phonon processes, after a fit of force constants to given forces (4 atoms, 3,375 three-phonon q-points): 94 s on 16 vCPUs (Intel Xeon).", "Together these used 8.7 vCPU-hours."]}}